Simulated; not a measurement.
{"formula": "Fe8O9", "space_group": "P-1", "property": "refractive index and optical absorption", "method": {"name": "r²SCAN+U by independent particles, moved to HSE06's gap, without excitons, local fields, phonons or spin–orbit coupling", "program": "dft", "known_error": "We have no test on magnets, and in our tests on 54 other crystals with direct gaps over 1.2 eV, it missed the refractive index measured below the gap by 3% on average."}, "notes": ["Those differ slightly, which adds to the error of any difference between the runs, and can by itself fail a check.", "In a magnet one shift for all transitions is crude, and those within an ion's own shell, which colour many such crystals, are missing.", "The onsets share the error of HSE06's gap. In our tests on 44 magnetic insulators of 3d metals, HSE06 missed the measured gap, mostly an edge of absorption, by 0.7 eV on average, and was usually too wide.", "The remaining notes are on the crystal's structure and ground state.", "In our tests on oxides, the gap in r²SCAN with a U missed measured ones by 0.5 eV on average, and was about as often too wide as too narrow.", "r²SCAN+U can choose the wrong magnetic order, or give one to a crystal that really has none."], "caution": "The crystal's structure or ground state is in some doubt; see the notes after the results.", "values": {"refractive_index_at_long_wavelengths": 2.27, "electronic_permittivity": 5.14, "refractive_index_at_589_nm": 2.59, "refractive_index_at_589_nm_by_polarisation": {"at 23° from c": 2.34, "at 37° from b": 2.5, "at 4° from a": 2.92}, "birefringence_at_long_wavelengths": 0.102, "birefringence_at_589_nm": 0.583, "abbe_number": null, "onset_of_direct_absorption_at_1_per_μm_eV": 1.93, "onset_above_band_gap_eV": 0.1, "onset_of_direct_absorption_at_10_per_μm_eV": 2.1, "direct_absorption_at_589_nm_per_μm": 11, "efficiency_of_an_ideal_solar_cell_0.5_μm_thick_by_direct_absorption_percent": 21.3}, "structure": {"cell": {"a": 6.1, "b": 6.777, "c": 9.145, "alpha": 103.23, "beta": 90.32, "gamma": 102.65}, "sites": [["Fe", "1a", 0, 0, 0], ["Fe", "1d", 0.5, 0, 0], ["Fe", "2i", 0.006, 0.0093, 0.3306], ["Fe", "2i", 0.1641, 0.6582, 0.4374], ["Fe", "2i", 0.1685, 0.6723, 0.779], ["Fe", "2i", 0.1719, 0.6542, 0.1122], ["Fe", "2i", 0.3368, 0.335, 0.8885], ["Fe", "2i", 0.3409, 0.3334, 0.5586], ["Fe", "2i", 0.4879, 0.0194, 0.3329], ["O", "2i", 0.061, 0.3446, 0.0535], ["O", "2i", 0.0681, 0.3364, 0.7216], ["O", "2i", 0.0814, 0.3452, 0.4113], ["O", "2i", 0.2197, 0.9689, 0.1608], ["O", "2i", 0.2363, 0.9892, 0.5076], ["O", "2i", 0.2687, 0.0143, 0.8436], ["O", "2i", 0.3891, 0.6692, 0.6029], ["O", "2i", 0.3929, 0.652, 0.9563], ["O", "2i", 0.4092, 0.6929, 0.2902]], "relaxed_in": "r²SCAN+U (U = 2.5 eV on Fe)", "starting_structure": "a calculated one from the Materials Project"}, "ground_state": {"method": "r²SCAN+U", "program": "dft", "energy_above_hull_meV_per_atom": 46, "magnetic_order": "antiferromagnetic"}, "notes_on_the_results": {"notes": ["Every transition is moved up by 0.49 eV, which makes the least direct gap 1.83 eV, as in HSE06. That is also its band gap.", "The transition across r²SCAN+U's least direct gap is forbidden or nearly so: its Kane energy 2|p|²/m is under 0.01 eV. The first transition at that point whose mean Kane energy is 1 eV or more lies 2.82 eV higher.", "Some polarisation reaches 1 per μm at 1.89 eV, and at 2.05 eV all of them do, a spread of 0.16 eV. The first polarisation lies at 49° from b and the last at 36° from c, 89° apart.", "Up to 9 eV, the mean ε₂, smoothed, has peaks of 1.8 at 2.2 eV and 5.6 at 5.8 eV.", "Light of 589 nm lies above the direct gap, so the index there is the real part of a complex one, which we haven't tested and which can change fast with the wavelength. The mean index doesn't rise from 656 nm to 486, where it is 2.54 and 2.29, so it has no Abbe number.", "Sunlight (AM1.5G) offers 18.7 mA/cm² above the band gap of 1.83 eV, of which a film 500 nm thick on a mirror, with no reflection at its front, absorbs 15.2. With only the radiative loss of a perfect absorber with that gap, a film's efficiency would be 21.3%.", "The remaining notes are on the crystal's structure and ground state.", "The crystal's relaxation began in space group P1 with 34 atoms in the primitive cell, and ended within 0.03 Å of the higher symmetry of space group P-1.", "The lowest calculated mixture of competing phases rests on the fitted energy of Fe, with which that metal's compounds are usually off by 0.1 eV for each of its atoms, and seldom by over 0.3. Alloys and other metal-rich compounds of Fe are left out in r²SCAN+U, and one of them might lower the mixture."]}, "run_times": {"this_property": ["HSE06 single point with band energies (68 atoms, 9 k-points, bands at 3 k-points, spin-polarised): 4.0 min on 32 vCPUs (AMD EPYC).", "PBEsol+U single point, 2 runs (68 atoms, 9 k-points, spin-polarised): 24 to 58 s each on 16 vCPUs (AMD EPYC).", "PBEsol+U search for the lowest filling of the orbitals (68 atoms, 9 k-points, spin-polarised, light settings): 15 min on 16 vCPUs (AMD EPYC).", "HSE06 single point with band energies (68 atoms, 9 k-points, bands at 3 k-points, spin-polarised): 50 min on 32 vCPUs (AMD EPYC).", "r²SCAN+U single point with independent-particle optics (68 atoms, 60 k-points, 330 empty bands, spin-polarised): 2.2 h on 32 vCPUs (AMD EPYC).", "r²SCAN+U single point with independent-particle optics (68 atoms, 60 k-points, 1 k-point for the optics, 242 empty bands, spin-polarised): 71 min on 16 vCPUs (AMD EPYC).", "Together these used 124 vCPU-hours."]}}